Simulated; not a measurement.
{"formula": "RaErAgTe3", "space_group": "Cmcm", "property": "refractive index and optical absorption", "method": {"name": "r²SCAN+rVV10 by independent particles, moved to HSE06's gap, without excitons, local fields, phonons or spin–orbit coupling", "program": "our DFT code", "known_error": "We have no test with 4f electrons held in the core, and in our tests on 54 other crystals with direct gaps over 1.2 eV, it missed the refractive index measured below the gap by 3% on average."}, "notes": ["If p, d or f levels of Te form a band edge, spin–orbit coupling mixes them, which can brighten a weak or forbidden transition, though not one that parity forbids, and can shrink the spread between polarisations. The 4f electrons of Er are held in the core, so every transition from or to them is missing, and the real crystal can absorb light below these onsets.", "The onsets share the error of HSE06's gap. In our tests on 80 compounds of Cu or Ag, HSE06 missed the measured gap by 0.35 eV on average, and was usually too narrow.", "Coordinates of k are in the reciprocal axes of the conventional cell.", "The remaining notes are on the crystal's structure and ground state.", "Nearly all the compounds of Ra from which the hull is built are copies of like elements' compounds, so a missing competing phase is likelier than usual.", "Er is calculated as trivalent, with its 4f electrons held in the core, so their moment and levels are left out. Its PAW file is pslibrary's, regenerated with an added f projector that was set by agreement with VASP.", "r²SCAN+rVV10 puts Cu's and Ag's filled d levels too high, so such a compound's gap is typically 0.6 to 1.1 eV too narrow, and can close.", "With spin–orbit coupling a gap in r²SCAN+rVV10 is usually too narrow, so it needn't be nearer the real one than the gap without.", "The ground state's values with spin–orbit coupling are our DFT code's without it, plus the changes that VASP finds in r²SCAN, since our DFT code can't add it with our PAW files that hold 4f electrons in the core."], "caution": "Some of these results are doubtful; see the notes after them.", "structure": {"cell": {"a": 4.52, "b": 15.19, "c": 11.413}, "sites": [["Ag", "4c", 0, 0.4658, 0.25], ["Ra", "4c", 0, 0.7539, 0.25], ["Er", "4a", 0, 0, 0], ["Te", "4c", 0, 0.074, 0.25], ["Te", "8f", 0, 0.3647, 0.0466]], "relaxed_in": "r²SCAN+rVV10", "starting_structure": "a guess, made by putting other elements into another crystal's structure, with its cell estimated from like compounds, by learned potentials and a fit to DFT's volumes"}, "values": {"refractive_index_at_long_wavelengths": 2.78, "electronic_permittivity": 7.72, "refractive_index_at_589_nm": 3.12, "refractive_index_at_589_nm_by_polarisation": {"along a": 3.13, "along b": 3.09, "along c": 3.15}, "birefringence_at_long_wavelengths": 0.081, "birefringence_at_589_nm": 0.055, "abbe_number": null, "onset_of_direct_absorption_at_1_per_μm_eV": 2.1, "onset_above_band_gap_eV": 0.71, "onset_of_direct_absorption_at_10_per_μm_eV": 3.03, "direct_absorption_at_589_nm_per_μm": 1.0, "efficiency_of_an_ideal_solar_cell_0.5_μm_thick_by_direct_absorption_percent": 15.8}, "ground_state": {"method": "r²SCAN+rVV10", "program": "our DFT code", "energy_above_hull_meV_per_atom": 0, "magnetic_order_without_4f_moments": "none"}, "notes_on_the_results": {"notes": ["Every transition is moved up by 0.34 eV, which makes the least direct gap 1.74 eV, as in HSE06. The band gap in HSE06 is 1.39 eV, and without phonons nothing is absorbed between the two.", "The transition across r²SCAN+rVV10's least direct gap, at the zone-boundary point k = (0, 1, 0), is weak: its Kane energy 2|p|²/m is 0.09 eV, as a mean over polarisations (0.17 along a, 0.00 along b and 0.09 along c). That is summed over the 2 transitions within about 0.03 eV of the lowest. The first transition at that point whose mean Kane energy is 1 eV or more lies 1.44 eV higher.", "Direct absorption that is under 1 per μm, but can still matter in a thick piece, begins at the least direct gap of 1.74 eV.", "Some polarisation reaches 1 per μm at 1.78 eV, and at 2.65 eV all of them do, a spread of 0.87 eV. By axis, it is first reached at 1.78 eV along a, 2.15 eV along b and 2.65 eV along c.", "Up to 9 eV, the mean ε₂, smoothed by 0.1 eV, has peaks of 13 at 3.7 eV and 12 at 4.6 eV.", "Light of 589 nm lies above the direct gap, so the index there is the real part of a complex one, which we haven't tested and which can change fast with the wavelength. The mean index rises by 0.2813 from 656 to 486 nm, for an Abbe number of 7.6, which doesn't count, since the crystal absorbs at or near those wavelengths.", "Sunlight (AM1.5G) offers 33.1 mA/cm² above the band gap of 1.39 eV, of which a film 500 nm thick on a mirror, with no reflection at its front, absorbs 15.9 by direct transitions. With only the radiative loss of a perfect absorber with that gap, a film's efficiency would be 15.8%. With so indirect a gap a real film also absorbs with a phonon's help, as silicon does, and could be far more efficient.", "Spin–orbit coupling, which is left out, narrows the least direct gap by an estimated 0.23 eV, and may move the onsets by as much. The absorption at 589 nm could then be much stronger.", "The remaining notes are on the crystal's structure and ground state.", "The ground state's band edges weren't searched for again with spin–orbit coupling, so its gap with that may be too wide."]}, "run_times": {"this_property": ["Our DFT code, HSE06 single point with band energies (12 atoms, 24 k-points, bands at 2 k-points): 2.8 min on 32 vCPUs (Intel Xeon).", "Our DFT code, r²SCAN+rVV10 single point with independent-particle optics, 2 runs (12 atoms, 40 k-points): 53 s (1 k-point for the optics, 40 empty bands) and 9.0 min (88 empty bands, k·p interpolation between the k-points) on 4 vCPUs (AMD EPYC).", "Together these used 2.1 vCPU-hours."]}}